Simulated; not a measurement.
{"formula": "Ti2Ni9Ru", "space_group": "P4/mmm", "property": "altermagnetism and spin splitting", "method": {"name": "r²SCAN", "program": "dft", "known_error": "Its classing of a given order agreed with a second analysis for all 137 antiferromagnets in our tests, so it is as sure as the calculated order and structure."}, "notes": ["These values belong to the calculated collinear order, which may well not be the real one, and another order would have others.", "The remaining notes are on the crystal's structure and ground state.", "r²SCAN can give a metal moments that are too large, or that the real one lacks, and can choose the wrong order."], "caution": "The crystal's structure or ground state is in some doubt; see the notes after the results.", "values": {"is_altermagnet": false, "largest_spin_moment_within_a_sphere_μB": 1.8}, "structure": {"cell": {"a": 3.577, "c": 10.762}, "sites": [["Ti", "2g", 0, 0, 0.3334], ["Ni", "1c", 0.5, 0.5, 0], ["Ni", "2e", 0, 0.5, 0.5], ["Ni", "2h", 0.5, 0.5, 0.3349], ["Ni", "4i", 0, 0.5, 0.1681], ["Ru", "1a", 0, 0, 0]], "relaxed_in": "r²SCAN", "starting_structure": "a calculated one from the Alexandria database"}, "ground_state": {"method": "r²SCAN", "program": "dft", "energy_above_hull_meV_per_atom": 75, "magnetic_order": "antiferromagnetic", "kind_of_order_is_decided_in_this_method": false}, "notes_on_the_results": {"notes": ["In the calculated order, spins are parallel out to 10.73 Å, and opposed in all of the Ni1–Ni1 pairs at 10.76 Å and in all of the Ru–Ru pairs at 10.76 Å. That leaves out the Ni atoms with smaller moments. An element's sites are numbered as they come in the structure. The real crystal's pattern can be another.", "It isn't an altermagnet, since a translation takes one spin's atoms to the other's, which makes the two spins' bands the same at every k-point. None of the orders that were searched is one.", "The remaining notes are on the crystal's structure and ground state.", "The magnetic order is undecided, since the lowest states are too close to rank with confidence.", "The ground state leaves out spin–orbit coupling, which is strong on Ru, and can change or remove the moments, and with them the order and any gap."]}}